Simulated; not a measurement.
{"formula": "TmPd2Si", "space_group": "Pnma", "property": "optical response and colour of a metal", "method": {"name": "r²SCAN", "program": "our DFT code", "known_error": "In our tests on 21 metals, its reflectance near 633 nm missed the measured one by 4 percentage points in the median, but by 19 to 28 in copper, TiN and AuAl₂, and in an earlier test by 38 in VN."}, "notes": ["The spectrum is that of independent particles, without local fields or spin–orbit coupling. The free electrons' damping isn't calculated, but taken as 0.1 eV. The transitions between bands are smeared by 0.1 eV, and their lifetimes, which would smooth peaks and dips, are left out.", "A reflectance is a flat surface's at normal incidence, and the colour is that of its mirror reflection in daylight. They and ε are means over polarisations. The film is free-standing and has that mean ε, and the sunlight is AM1.5G. The sphere is far smaller than the wavelength, and a value for a range is a mean over photon energy.", "The 4f electrons of Tm are held in the core, so every transition from or to them is missing.", "The lowest plasmon is taken as the first energy at which ε₁ rises through zero with an ε₂ under 2, or under 5 if that zero is sharp. The strongest peak of energy loss can lie far higher. Over 8 eV ε₁ often grazes zero, so the plasmon can be many eV wide, and another zero could have counted. Its energy hasn't been tested against measurement.", "The remaining notes are on the crystal's structure and ground state.", "Tm is calculated as trivalent, with its 4f electrons held in the core, so their moment and levels are left out. Its PAW file is pslibrary's, regenerated with an added f projector that was set by agreement with VASP."], "values": {"unscreened_plasma_energy_of_free_electrons_eV": 2.59, "least_unscreened_plasma_energy_over_polarisations_eV": 2.12, "polarisation_of_plasmon_and_onset": "along b", "lowest_plasmon_eV": 16.11, "interband_onset_eV": null, "reflectance_percent": {"450 nm": 48, "550 nm": 52, "633 nm": 52, "650 nm": 51}, "permittivity_at_633_nm": {"ε1": 4.1, "ε2": 22}, "interband_ε2": {"0.5 eV": 46, "0.75 eV": 35, "1 eV": 27, "1.25 eV": 27, "1.5 eV": 27, "2 eV": 23, "3 eV": 11, "5 eV": 6.9}, "colour_CIELAB": {"L*": 77, "a*": 0, "b*": 5, "C*": 5}, "sunlight_absorbed_by_an_opaque_piece_percent": 47, "daylight_through_a_10_nm_film_percent": 24, "width_of_hyperbolic_range_eV": 0.0, "absorption_of_a_small_sphere_in_water_um2_per_um3": {"400 to 700 nm": 17, "700 to 1350 nm": 5.0}, "mean_interband_ε2_from_800_to_2500_nm": 31}, "structure": {"cell": {"a": 7.203, "b": 6.929, "c": 5.457}, "sites": [["Tm", "4c", 0.0272, 0.25, 0.1425], ["Pd", "8d", 0.1791, 0.0514, 0.5929], ["Si", "4c", 0.3781, 0.25, 0.8588]], "relaxed_in": "r²SCAN", "starting_structure": "a calculated one from the Materials Project"}, "ground_state": {"method": "r²SCAN", "program": "our DFT code", "energy_above_hull_meV_per_atom": 0, "magnetic_order_without_4f_moments": "none"}, "notes_on_the_results": {"notes": ["The free electrons' plasma energy is 2.59 eV (2.3 along a, 3.2 along b and 2.1 along c). The plasmon is given for light polarised along b, where the crystal conducts best. That polarisation's ε₁ first rises through zero at 0.80 eV, but with an ε₂ of 34 that is too damped to count as a plasmon. The lowest zero that is sharp, or has little loss, is the plasmon at 16.11 eV.", "For light polarised along b, the ε₂ of the transitions between bands is already over 1 at 0.3 eV, the lowest energy that is looked at, so no onset is given. A clear window, in which it stays under 1 just above the plasmon, is looked for only where the plasmon lies under 5 eV.", "At 633 nm, depending on the polarisation, it reflects 58% along a, 50% along b and 49% along c, a contrast of 9 points.", "The absorption of a small sphere of it in water has no strong, clear peak between 0.5 and 5 eV, but rises to 54 μm² per μm³ by 5 eV. The sphere's plasmon needs ε₁ near −3.5 and a small ε₂.", "From 3.19 eV to 4.60 eV, ε₁ is negative for one polarisation and positive for another, and that is the widest of several such stretches. But to count as hyperbolic it has to be larger in size than ε₂ in both, and no such range is 0.05 eV wide. Within that stretch it comes nearest at 4.28 eV, where ε is 0.15 + 8.9i along a, −1.6 + 7.7i along b and 2.0 + 9.3i along c."]}, "run_times": {"this_property": ["Our DFT code, r²SCAN single point with independent-particle optics (16 atoms, 240 k-points, 141 empty bands): 32 min on 16 vCPUs (AMD EPYC)."]}}